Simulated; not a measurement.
{"formula": "MnFe4SiB2", "space_group": "I4/mcm", "property": "magnetic ground state among collinear orders", "method": {"name": "r²SCAN", "program": "dft", "known_error": "On metals of V to Ni other than oxides and halides in our tests, it told rightly whether a magnet has a net moment or is an antiferromagnet in 82 of 96, made strong magnets' net moments 14% too large on average, and gave moments to 13 of 22 that have no magnetic order."}, "notes": ["The moments are spins alone, and a site's is that within a sphere whose radius is about 0.4 of its atom's shortest bond.", "Moments that are too large can reverse the polarisation's sign, as they do in iron.", "r²SCAN puts the magnetic metals Cr, Fe and Co too low in energy beside many of their compounds, so one that has been made can seem unstable, most of all where that element is among its competing phases.", "In our tests r²SCAN made most magnetic metals' net moments too large, a few by over half. A weak moment can be several times too large, and even a large one may not be real."], "caution": "Some of these results are doubtful; see the notes after them.", "structure": {"cell": {"a": 5.557, "c": 10.23}, "sites": [["Mn", "4c", 0, 0, 0], ["Fe", "16l", 0.167, 0.667, 0.1393], ["Si", "4a", 0, 0, 0.25], ["B", "8h", 0.3805, 0.8805, 0]], "relaxed_in": "r²SCAN", "starting_structure": "a calculated one from the Materials Project"}, "values": {"magnetic_order": "ferromagnetic", "kind_of_order_is_decided_in_this_method": true, "net_moment_μB_per_formula_unit": 11.04, "magnetisation_T": 1.63, "site_moments_μB": {"Mn": 2.59, "Fe": 2.22, "Si": -0.12, "B": -0.13}, "spin_polarisation_at_fermi_level_percent": -18, "list_of_orders": [{"order": "parallel spins", "energy_meV_per_magnetic_atom": 0}, {"order": "spins opposed in none of the Fe–Mn pairs at 2.51 Å, half of the Fe–Fe pairs at 2.62 Å and 1/3 at 2.93 Å", "energy_meV_per_magnetic_atom": 57}, {"order": "spins opposed in half of the Fe–Mn pairs at 2.51 Å, none of the Fe–Fe pairs at 2.62 Å and none at 2.93 Å", "energy_meV_per_magnetic_atom": 103}, {"order": "Fe opposed to Mn (spins opposed in all of the Fe–Mn pairs at 2.51 Å, none of the Fe–Fe pairs at 2.62 Å and none at 2.93 Å)", "energy_meV_per_magnetic_atom": 253}]}, "measured": ["Measured on Fe4MnSiB2 (alloy, tetragonal Cr5B3 type, I4/mcm): saturation moment per atom 1.065 μB (5 K, SQUID magnetometry)."], "ground_state": {"method": "r²SCAN", "program": "dft", "energy_above_hull_meV_per_atom": 31}, "notes_on_the_results": {"notes": ["By their coarse meshes of k-points, the list's energies can be several meV off.", "The polarisation is averaged over about 0.1 eV, and is negative since it favours the minority spin.", "This is the lowest state found from 20 collinear starts. The list's distances and energies, per Mn or Fe atom, are from rougher runs with fewer k-points, on the structure relaxed from parallel spins. With the two compared states relaxed and with the full k-points, the best other state lies 53 meV per Mn or Fe atom higher. The list leaves out further states, from +158 up."]}}